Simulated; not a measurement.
{"formula": "C4H8ClN3O", "space_group": "P2_1/c", "property": "effective masses", "method": {"name": "r²SCAN+rVV10 without spin–orbit coupling or phonons, as the bare bands' conductivity masses, averaged over each edge's carriers at 300 K", "program": "The DFT code and BoltzTraP2 26.3.1"}, "notes": ["A carrier's mass is the harmonic mean over directions.", "The distance to the next band is the least at one k-point, among the states within 0.1 eV of the edge.", "Coordinates of k are in the reciprocal axes of the conventional cell.", "The remaining notes are on the crystal's structure and ground state.", "In a crystal of molecules, the gap in r²SCAN+rVV10 was typically 35 to 45% narrower than by G₀W₀ in our tests."], "values": {"electron_mass_mₑ": 4.4, "electron_masses_by_direction_mₑ": {"along b": 1.9, "at 16° from c": 7.7, "at 16° from the normal to the bc plane": 40}, "electron_density_of_states_mass_mₑ": 5.1, "effective_density_of_conduction_states_at_300_K_per_cm3": 2.9e+20, "conduction_bottom_at": "zone-boundary point k = (0.5, 0, 0)", "distance_to_the_next_conduction_band_eV": 0.0, "hole_mass_mₑ": 8.2, "hole_masses_by_direction_mₑ": {"at 3° from a": 5.3, "along b": 6.4, "at 3° from the normal to the ab plane": 48}, "hole_density_of_states_mass_mₑ": 7.7, "effective_density_of_valence_states_at_300_K_per_cm3": 5.3e+20, "valence_top_at": "zone-boundary point k = (0.5, 0, 0)", "distance_to_the_next_valence_band_eV": 0.0}, "structure": {"cell": {"a": 8.387, "b": 7.698, "c": 12.09, "beta": 125.07}, "sites": [["C", "4e", 0.0955, 0.2415, 0.1968], ["C", "4e", 0.1567, 0.0729, 0.1683], ["C", "4e", 0.1744, 0.5531, 0.1823], ["C", "4e", 0.2812, 0.2049, 0.6184], ["H", "4e", 0.0633, 0.7503, 0.36], ["H", "4e", 0.0256, 0.5921, 0.1419], ["H", "4e", 0.1596, 0.2543, 0.3048], ["H", "4e", 0.2264, 0.6323, 0.1346], ["H", "4e", 0.2653, 0.576, 0.2915], ["H", "4e", 0.3278, 0.0285, 0.0925], ["H", "4e", 0.3868, -0.0071, 0.5783], ["H", "4e", 0.4549, 0.1947, 0.5506], ["O", "4e", 0.1159, 0.5732, 0.6805], ["N", "4e", 0.1749, 0.1293, 0.6541], ["N", "4e", 0.2694, 0.1185, 0.1229], ["N", "4e", 0.3813, 0.1256, 0.5807], ["Cl", "4e", 0.4179, 0.7108, 0.5482]], "relaxed_in": "r²SCAN+rVV10", "starting_structure": "a measured one from the Crystallography Open Database"}, "ground_state": {"method": "r²SCAN+rVV10", "program": "dft", "energy_above_hull_meV_per_atom": 140, "magnetic_order": "none"}, "notes_on_the_results": {"on_the_method": {"known_error": "We have no test on crystals of molecules or on bands as narrow as its electrons' and holes', whose masses depend strongly on the functional, and whose real carriers often hop as small polarons."}}, "run_times": {"this_property": ["r²SCAN+rVV10 single point with band energies, 5 runs (68 atoms, 18 k-points): from 15 s (bands at 45 k-points) to 48 s (bands at 320 k-points) on 16 vCPUs, summing to 3.0 min.", "BoltzTraP2, band interpolation and Boltzmann transport (68 atoms, 12 bands, 263 irreducible k-points): 4 s on 4 vCPUs (AMD EPYC).", "Together these used 49 vCPU-minutes."]}}